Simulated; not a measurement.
{"series": "Core levels of the products of the adsorption of compounds of Ga on α-cristobalite SiO₂(101) with 4.9 single silanols per nm²", "what_changes": "the ligands", "about": "These values are gathered from the members' own records, and the series may have further members that aren't given here. A pair of members is compared in the methods that have both. The methods disagree on it if two put it in opposite orders, each by more than any stated margin, and it's otherwise too close to tell if one is within that margin. Signs are counted likewise. A percentage is null where the mean size is within the margin. Agreement between methods doesn't show that they're right.", "quantities": [{"quantity": "Ga 2p3/2 binding energy from the clean face's vacuum level, in eV", "methods_and_checks": ["Plane-wave PAW DFT in VASP 6.6.1, as the difference of total energies with and without a core hole, corrected on a surface for the hole's periodic images. Each functional takes the same structure, which r²SCAN+rVV10 in our DFT code relaxed, mostly from a learned potential's proposal. Each element's binding energies are tied to one measured line, so the functionals' agreement on their size shows little, and it's their changes between members that test them. The runs have a frozen core, and on our test molecules r²SCAN's 2p shifts of Al, Si, P and S were on average 6 to 7% larger than all-electron PySCF's, by up to 0.6 eV, and some metals' were off by as large a share or more. A small shift whose initial- and final-state parts nearly cancel can be off by a larger one. A member with unlike atoms of an element gives the sort that its note names. Unless the quantity names an element, that atom can be of another element from one member to the next, as the one that binds comes first. Outside metals each face has its own zero, its vacuum level, so a change of binding energy between faces includes that of their potentials, and spectra wouldn't show it as it stands. Members can differ in their site and coverage, and their own records have the known errors."], "members": [{"member": "Ga(NMe2)3", "note": "2p3/2 of Ga in C6H19GaN3, bonded to 3 N, and to O of the surface; its sort is unchecked against measurements", "r²SCAN": 1123.17, "HSE06": 1123.25, "PBEsol": 1122.99}, {"member": "Ga(NEt2)3", "note": "2p3/2 of Ga in C12H31GaN3, bonded to 3 N, and to O of the surface; its sort is unchecked against measurements", "r²SCAN": 1122.92, "HSE06": 1123.02, "PBEsol": 1122.75}], "agreement": {"margin": 0.1, "all methods": {"on_each_member's_sign": {"agree": 2, "disagree": 0}, "on_each_pair's_order": {"agree": 1, "disagree": 0}}, "HSE06 against r²SCAN": {"on_each_member's_sign": {"agree": 2, "disagree": 0}, "on_each_pair's_order": {"agree": 1, "disagree": 0}, "mean_difference": 0.09, "mean_absolute_difference_as_percent_of_the_mean_size": 0.0, "mean_absolute_difference_in_changes_between_members_as_percent_of_their_mean_size": 8.0}, "PBEsol against r²SCAN": {"on_each_member's_sign": {"agree": 2, "disagree": 0}, "on_each_pair's_order": {"agree": 1, "disagree": 0}, "mean_difference": -0.175, "mean_absolute_difference_as_percent_of_the_mean_size": 0.0, "mean_absolute_difference_in_changes_between_members_as_percent_of_their_mean_size": 4.0}}}, {"quantity": "shift of the named atom's line from the free molecule's, in eV", "methods_and_checks": ["Plane-wave PAW DFT in VASP 6.6.1, as the difference of total energies with and without a core hole, corrected on a surface for the hole's periodic images. Each functional takes the same structure, which r²SCAN+rVV10 in our DFT code relaxed, mostly from a learned potential's proposal. Each element's binding energies are tied to one measured line, so the functionals' agreement on their size shows little, and it's their changes between members that test them. The runs have a frozen core, and on our test molecules r²SCAN's 2p shifts of Al, Si, P and S were on average 6 to 7% larger than all-electron PySCF's, by up to 0.6 eV, and some metals' were off by as large a share or more. A small shift whose initial- and final-state parts nearly cancel can be off by a larger one. A member with unlike atoms of an element gives the sort that its note names. Unless the quantity names an element, that atom can be of another element from one member to the next, as the one that binds comes first. Outside metals each face has its own zero, its vacuum level, so a change of binding energy between faces includes that of their potentials, and spectra wouldn't show it as it stands. Members can differ in their site and coverage, and their own records have the known errors."], "members": [{"member": "Ga(NMe2)3", "note": "2p3/2 of Ga in C6H19GaN3, bonded to 3 N, and to O of the surface; counted from free Ga(NMe2)3's Ga bonded to 3 N; its sort is unchecked against measurements", "r²SCAN": 0.55, "HSE06": 0.55, "PBEsol": 0.51}, {"member": "Ga(NEt2)3", "note": "2p3/2 of Ga in C12H31GaN3, bonded to 3 N, and to O of the surface; counted from free Ga(NEt2)3's Ga bonded to 3 N; its sort is unchecked against measurements", "r²SCAN": 0.51, "HSE06": 0.51, "PBEsol": 0.47}], "agreement": {"margin": 0.1, "all methods": {"on_each_member's_sign": {"agree": 2, "disagree": 0}, "on_each_pair's_order": {"agree": 0, "disagree": 0, "too_close_to_tell": 1}}, "HSE06 against r²SCAN": {"on_each_member's_sign": {"agree": 2, "disagree": 0}, "on_each_pair's_order": {"agree": 0, "disagree": 0, "too_close_to_tell": 1}, "mean_difference": 0.0, "mean_absolute_difference_as_percent_of_the_mean_size": 0.0, "mean_absolute_difference_in_changes_between_members_as_percent_of_their_mean_size": null}, "PBEsol against r²SCAN": {"on_each_member's_sign": {"agree": 2, "disagree": 0}, "on_each_pair's_order": {"agree": 0, "disagree": 0, "too_close_to_tell": 1}, "mean_difference": -0.04, "mean_absolute_difference_as_percent_of_the_mean_size": 7.5, "mean_absolute_difference_in_changes_between_members_as_percent_of_their_mean_size": null}}}, {"quantity": "N 1s binding energy from the clean face's vacuum level, in eV", "methods_and_checks": ["Plane-wave PAW DFT in VASP 6.6.1, as the difference of total energies with and without a core hole, corrected on a surface for the hole's periodic images. Each functional takes the same structure, which r²SCAN+rVV10 in our DFT code relaxed, mostly from a learned potential's proposal. Each element's binding energies are tied to one measured line, so the functionals' agreement on their size shows little, and it's their changes between members that test them. The runs have a frozen core, and on our test molecules r²SCAN's 2p shifts of Al, Si, P and S were on average 6 to 7% larger than all-electron PySCF's, by up to 0.6 eV, and some metals' were off by as large a share or more. A small shift whose initial- and final-state parts nearly cancel can be off by a larger one. A member with unlike atoms of an element gives the sort that its note names. Unless the quantity names an element, that atom can be of another element from one member to the next, as the one that binds comes first. Outside metals each face has its own zero, its vacuum level, so a change of binding energy between faces includes that of their potentials, and spectra wouldn't show it as it stands. Members can differ in their site and coverage, and their own records have the known errors."], "members": [{"member": "Ga(NMe2)3", "note": "1s of N in C6H19GaN3, bonded to H, 2 C and Ga; its sort is unchecked against measurements", "r²SCAN": 406.4, "HSE06": 406.51, "PBEsol": 406.41}, {"member": "Ga(NEt2)3", "note": "1s of N in C12H31GaN3, bonded to 2 C and Ga; the mean of 1 at 403.09 and 1 at 403.66 in r²SCAN; its sort is unchecked against measurements", "r²SCAN": 403.38, "HSE06": 403.43, "PBEsol": 403.54}], "agreement": {"margin": 0.1, "all methods": {"on_each_member's_sign": {"agree": 2, "disagree": 0}, "on_each_pair's_order": {"agree": 1, "disagree": 0}}, "HSE06 against r²SCAN": {"on_each_member's_sign": {"agree": 2, "disagree": 0}, "on_each_pair's_order": {"agree": 1, "disagree": 0}, "mean_difference": 0.08, "mean_absolute_difference_as_percent_of_the_mean_size": 0.0, "mean_absolute_difference_in_changes_between_members_as_percent_of_their_mean_size": 2.0}, "PBEsol against r²SCAN": {"on_each_member's_sign": {"agree": 2, "disagree": 0}, "on_each_pair's_order": {"agree": 1, "disagree": 0}, "mean_difference": 0.085, "mean_absolute_difference_as_percent_of_the_mean_size": 0.0, "mean_absolute_difference_in_changes_between_members_as_percent_of_their_mean_size": 5.0}}}, {"quantity": "C 1s binding energy from the clean face's vacuum level, in eV", "methods_and_checks": ["Plane-wave PAW DFT in VASP 6.6.1, as the difference of total energies with and without a core hole, corrected on a surface for the hole's periodic images. Each functional takes the same structure, which r²SCAN+rVV10 in our DFT code relaxed, mostly from a learned potential's proposal. Each element's binding energies are tied to one measured line, so the functionals' agreement on their size shows little, and it's their changes between members that test them. The runs have a frozen core, and on our test molecules r²SCAN's 2p shifts of Al, Si, P and S were on average 6 to 7% larger than all-electron PySCF's, by up to 0.6 eV, and some metals' were off by as large a share or more. A small shift whose initial- and final-state parts nearly cancel can be off by a larger one. A member with unlike atoms of an element gives the sort that its note names. Unless the quantity names an element, that atom can be of another element from one member to the next, as the one that binds comes first. Outside metals each face has its own zero, its vacuum level, so a change of binding energy between faces includes that of their potentials, and spectra wouldn't show it as it stands. Members can differ in their site and coverage, and their own records have the known errors."], "members": [{"member": "Ga(NMe2)3", "note": "1s of C in C6H19GaN3, bonded to 3 H and N; the mean of 4 at 291.35 and 2 at 291.90 in r²SCAN; its sort is unchecked against measurements", "r²SCAN": 291.53, "HSE06": 291.56, "PBEsol": 291.47}, {"member": "Ga(NEt2)3", "note": "1s of C in C12H31GaN3, bonded to 2 H, N and C; the mean of 4 at 291.06 and 2 at 291.77 in r²SCAN; its sort is unchecked against measurements", "r²SCAN": 291.3, "HSE06": 291.34, "PBEsol": 291.27}], "agreement": {"margin": 0.1, "all methods": {"on_each_member's_sign": {"agree": 2, "disagree": 0}, "on_each_pair's_order": {"agree": 1, "disagree": 0}}, "HSE06 against r²SCAN": {"on_each_member's_sign": {"agree": 2, "disagree": 0}, "on_each_pair's_order": {"agree": 1, "disagree": 0}, "mean_difference": 0.035, "mean_absolute_difference_as_percent_of_the_mean_size": 0.0, "mean_absolute_difference_in_changes_between_members_as_percent_of_their_mean_size": 4.3}, "PBEsol against r²SCAN": {"on_each_member's_sign": {"agree": 2, "disagree": 0}, "on_each_pair's_order": {"agree": 1, "disagree": 0}, "mean_difference": -0.045, "mean_absolute_difference_as_percent_of_the_mean_size": 0.0, "mean_absolute_difference_in_changes_between_members_as_percent_of_their_mean_size": 13.0}}}, {"quantity": "shift from the substrate's own line, of a surface atom that the species has changed, in eV", "methods_and_checks": ["Plane-wave PAW DFT in VASP 6.6.1, as the difference of total energies with and without a core hole, corrected on a surface for the hole's periodic images. Each functional takes the same structure, which r²SCAN+rVV10 in our DFT code relaxed, mostly from a learned potential's proposal. Each element's binding energies are tied to one measured line, so the functionals' agreement on their size shows little, and it's their changes between members that test them. The runs have a frozen core, and on our test molecules r²SCAN's 2p shifts of Al, Si, P and S were on average 6 to 7% larger than all-electron PySCF's, by up to 0.6 eV, and some metals' were off by as large a share or more. A small shift whose initial- and final-state parts nearly cancel can be off by a larger one. A member with unlike atoms of an element gives the sort that its note names. Unless the quantity names an element, that atom can be of another element from one member to the next, as the one that binds comes first. Outside metals each face has its own zero, its vacuum level, so a change of binding energy between faces includes that of their potentials, and spectra wouldn't show it as it stands. Members can differ in their site and coverage, and their own records have the known errors."], "members": [{"member": "Ga(NMe2)3", "note": "1s of surface O bonded to Si, and to Ga of the species; its sort is unchecked against measurements", "r²SCAN": -1.1, "HSE06": -1.12, "PBEsol": -1.03}, {"member": "Ga(NEt2)3", "note": "1s of surface O bonded to Si, and to Ga of the species; its sort is unchecked against measurements", "r²SCAN": -1.34, "HSE06": -1.37, "PBEsol": -1.26}], "agreement": {"margin": 0.1, "all methods": {"on_each_member's_sign": {"agree": 2, "disagree": 0}, "on_each_pair's_order": {"agree": 1, "disagree": 0}}, "HSE06 against r²SCAN": {"on_each_member's_sign": {"agree": 2, "disagree": 0}, "on_each_pair's_order": {"agree": 1, "disagree": 0}, "mean_difference": -0.025, "mean_absolute_difference_as_percent_of_the_mean_size": 2.0, "mean_absolute_difference_in_changes_between_members_as_percent_of_their_mean_size": 4.2}, "PBEsol against r²SCAN": {"on_each_member's_sign": {"agree": 2, "disagree": 0}, "on_each_pair's_order": {"agree": 1, "disagree": 0}, "mean_difference": 0.075, "mean_absolute_difference_as_percent_of_the_mean_size": 6.1, "mean_absolute_difference_in_changes_between_members_as_percent_of_their_mean_size": 4.2}}}]}